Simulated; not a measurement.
{"formula": "Sc6BiSb2Te3", "space_group": "C2/m", "property": "plasma frequency and Fermi velocity", "method": {"name": "r²SCAN+rVV10", "program": "The DFT code and BoltzTraP2 26.3.1", "known_error": "In our tests on 28 metals, its plasma frequencies missed the measured ones by 13% in the median and were mostly too high, most of all in the magnets Fe and FeSn, at 1.7 and 2.6 times the measured."}, "notes": ["BoltzTraP2 interpolated the bands from 11827 irreducible k-points. The sums over the Fermi surface are at 300 K, without spin–orbit coupling. The plasma frequency is Drude's, unscreened. All electrons are taken to have one mean free path λ, which isn't calculated. Correlations that make electrons heavier are left out."], "values": {"plasma_frequency_eV": 3.62, "rms_fermi_velocity_1e5_m_per_s": 5.0, "resistivity_times_mean_free_path_1e-16_ohm_m2": 19.7, "lowest_plasma_frequency_eV": 3.27, "highest_plasma_frequency_eV": 3.92, "resistivity_times_mean_free_path_along_best_axis_1e-16_ohm_m2": 17.2, "resistivity_times_mean_free_path_along_worst_axis_1e-16_ohm_m2": 23.0}, "structure": {"cell": {"a": 18.155, "b": 4.157, "c": 8.327, "beta": 103.29}, "sites": [["Sc", "4i", 0.1676, 0, 0.094], ["Sc", "4i", 0.1699, 0, 0.577], ["Sc", "4i", 0.496, 0, 0.7483], ["Bi", "2a", 0, 0, 0], ["Sb", "4i", 0.333, 0, 0.666], ["Te", "2c", 0, 0, 0.5], ["Te", "4i", 0.3348, 0, 0.1663]], "relaxed_in": "r²SCAN+rVV10", "starting_structure": "a calculated one from the Alexandria database"}, "ground_state": {"method": "r²SCAN+rVV10", "program": "dft", "energy_above_hull_meV_per_atom": 36, "magnetic_order": "none"}, "notes_on_the_results": {"notes": ["The plasma frequency is 3.92 eV at 6° from the normal to the bc plane, 3.65 along b and 3.27 at 6° from c, with a root mean square of 3.62. On their own k-mesh, these sums have 0.51 states per eV and atom at the Fermi level.", "The resistivity times λ is 17.2 × 10⁻¹⁶ Ω m² at 5° from a, 19.7 along b and 23.0 at 5° from the normal to the ab plane, with a harmonic mean of 19.7."]}, "run_times": {"this_property": ["r²SCAN+rVV10 single point with band energies, 19 runs (12 atoms, 160 k-points): from 16 s (bands at 85 k-points) to 90 s (bands at 1,453 k-points) on 16 vCPUs (AMD EPYC), summing to 17 min.", "BoltzTraP2, band interpolation and Boltzmann transport, 4 runs (12 atoms, 7 bands): from 3 s (85 irreducible k-points) to 9 s (1,453 irreducible k-points) on 4 vCPUs (Intel Xeon), summing to 20 s.", "BoltzTraP2, band interpolation and Boltzmann transport, 2 runs (12 atoms, 7 bands): 38 s (3,979 irreducible k-points) and 7.6 min (11,827 irreducible k-points) on 32 vCPUs.", "Together these used 8.9 vCPU-hours."]}}